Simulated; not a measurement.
{"formula": "K2AmTe3O12", "space_group": "R-3m", "property": "band gap", "method": {"name": "HSE06, without phonons or spin–orbit coupling", "program": "our DFT code", "known_error": "We have no test on such magnets, and in our tests on four magnetic dioxides of actinides HSE06 missed the measured gap by 0.3 eV on average."}, "notes": ["Whether the gap is direct is judged in the zone of the magnetic cell, which is twice as large as the crystal's primitive cell and folds its bands.", "With americium this gap may depend on the code: in our one test, of its diiodide, VASP's was 0.4 eV narrower than our DFT code's.", "Spin–orbit coupling, which is left out, splits a partly filled f shell, and may change this gap markedly.", "The remaining notes are on the crystal's structure and ground state.", "Nearly all the compounds of Am from which the hull is built are copies of like elements' compounds, so a missing competing phase is likelier than usual.", "A partly filled 5f shell has several states in r²SCAN, and a calculation can end in one that is up to 0.1 eV per atom above the lowest, with another gap and another ranking of the magnetic orders. In our tests against measurement, r²SCAN bound trivalent americium too weakly, by about 0.8 eV for each Am atom, and tetravalent by 0.4. So it can make americium divalent where it really isn't.", "r²SCAN puts the filled 5f levels of americium too high and the empty ones too low, so the real gap may be much wider than r²SCAN's, as it was by 1.5 to 2 eV in our tests of three dioxides.", "r²SCAN can choose the wrong magnetic order, or give one to a crystal that really has none."], "caution": "The crystal's structure or ground state is in some doubt; see the notes after the results.", "values": {"band_gap_eV": 3.23, "gap_type": "indirect, but nearly direct", "least_direct_gap_eV": 3.25, "band_gap_with_spin_orbit_eV": null}, "structure": {"cell": {"a": 7.244, "c": 19.11}, "sites": [["K", "6c", 0, 0, 0.395], ["Am", "3a", 0, 0, 0], ["Te", "9d", 0.5, 0, 0.5], ["O", "18h", 0.1327, 0.8673, 0.1848], ["O", "18h", 0.1375, 0.8625, 0.9297]], "relaxed_in": "r²SCAN", "starting_structure": "a guess, made by putting other elements into another crystal's structure, with its cell estimated from like compounds, by learned potentials and a fit to DFT's volumes"}, "ground_state": {"method": "r²SCAN", "program": "our DFT code", "energy_above_hull_meV_per_atom": 0, "band_gap_eV": 1.24, "band_gap_with_spin_orbit_eV": 0.68, "magnetic_order": "antiferromagnetic"}, "notes_on_the_results": {"notes": ["HSE06 with spin–orbit coupling isn't set up here for magnets. The change that the coupling makes in r²SCAN would leave a gap of 2.67 eV, but what it does to this partly filled shell there needn't hold in HSE06.", "The remaining notes are on the crystal's structure and ground state.", "The ground state's moments on americium are the spins alone, without the orbital moments that spin–orbit coupling brings. The real moments on americium, and their order, may be quite different, or they may vanish.", "The ground state's band edges weren't searched for again with spin–orbit coupling, so its gap with that may be too wide."]}, "run_times": {"this_property": ["Our DFT code, HSE06 single point with band energies, 2 runs (36 atoms, 18 k-points, bands at 7 k-points, spin-polarised): 14 min each on 32 vCPUs (Intel Xeon).", "Our DFT code, PBEsol+U single point, 2 runs (36 atoms, 4 k-points, spin-polarised): 65 to 74 s each on 4 vCPUs (Intel Xeon).", "Our DFT code, PBEsol+U search for the lowest filling of the orbitals (36 atoms, 4 k-points, spin-polarised, light settings): 3.7 min on 4 vCPUs (Intel Xeon).", "Together these used 15 vCPU-hours."]}}